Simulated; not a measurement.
{"formula": "Na5HgS3", "space_group": "C2/c", "property": "plasma frequency and Fermi velocity", "method": {"name": "r²SCAN", "program": "The DFT code and BoltzTraP2 26.3.1", "known_error": "In our tests on 28 metals, its plasma frequencies missed the measured ones by 13% in the median and were mostly too high, most of all in the magnets Fe and FeSn, at 1.7 and 2.6 times the measured."}, "notes": ["The sums over the Fermi surface are at 300 K, without spin–orbit coupling. The plasma frequency is Drude's, unscreened. All electrons are taken to have one mean free path λ, which isn't calculated. Correlations that make electrons heavier are left out."], "caution": "Some of these results are doubtful; see the notes after them.", "structure": {"cell": {"a": 14.707, "b": 6.562, "c": 9.273, "beta": 108.42}, "sites": [["Na", "4e", 0, 0.2626, 0.25], ["Na", "8f", 0.165, 0.2576, 0.5896], ["Na", "8f", 0.1654, 0.2487, 0.076], ["Hg", "4e", 0, 0.7702, 0.25], ["S", "4a", 0, 0, 0], ["S", "8f", 0.1716, 0.4877, 0.3363]], "relaxed_in": "r²SCAN", "starting_structure": "a calculated one from the Alexandria database"}, "values": {"plasma_frequency_eV": 1.35, "rms_fermi_velocity_1e5_m_per_s": 5.36, "resistivity_times_mean_free_path_1e-16_ohm_m2": 160, "lowest_plasma_frequency_eV": 0.25, "highest_plasma_frequency_eV": 2.3, "resistivity_times_mean_free_path_along_best_axis_1e-16_ohm_m2": 56.4, "resistivity_times_mean_free_path_along_worst_axis_1e-16_ohm_m2": null}, "ground_state": {"method": "r²SCAN", "program": "dft", "energy_above_hull_meV_per_atom": 70, "magnetic_order": "none"}, "notes_on_the_results": {"notes": ["The plasma frequency is 2.30 eV along c, 0.30 normal to the bc plane and 0.25 along b, with a root mean square of 1.35. On their own k-mesh, these sums have 0.057 states per eV and atom at the Fermi level.", "The resistivity times λ is 56.4 × 10⁻¹⁶ Ω m² along c, 1800 normal to the bc plane and 2400 along b, with a harmonic mean of 160. A product of over 999 isn't given as a value, since it is only rough, and the k-mesh's noise can make it far too low.", "These figures aren't quite converged: between the two densest k-meshes that were used, the lowest, the middle and the highest plasma frequency differ by 0.01, 0.09 and 0.13 eV, and their root mean square by 5%.", "A check of the slopes at some points suggests that the interpolation makes the plasma frequency about 4% too low.", "Its free electrons move almost only along one direction. Such a metal often opens a gap by a Peierls distortion, which needs a larger cell or less symmetry than the relaxation allows.", "In this method it has few carriers, whose number rests on a slight overlap of the bands, so these figures are only rough.", "The remaining notes are on the crystal's structure and ground state.", "The ground state's bands, in r²SCAN, touch or overlap only slightly, and that functional can close a real gap."]}, "run_times": {"this_property": ["r²SCAN single point with band energies, 25 runs (18 atoms, 120 k-points): from 16 s (bands at 58 k-points) to 4.0 min (bands at 1,310 k-points) on 16 vCPUs (Intel Xeon), summing to 38 min.", "BoltzTraP2, band interpolation and Boltzmann transport, 5 runs (18 atoms, 2 bands): from 2 s (58 irreducible k-points) to 38 s (2,620 irreducible k-points) on 4 vCPUs (AMD EPYC), summing to 52 s.", "BoltzTraP2, band interpolation and Boltzmann transport, 2 runs (18 atoms, 2 bands): 3.2 min (7,401 irreducible k-points) and 11 min (15,806 irreducible k-points) on 32 vCPUs.", "Together these used 18 vCPU-hours."]}}